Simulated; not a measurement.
{"formula": "Ta4NbRh", "space_group": "Cmmm", "property": "plasma frequency and Fermi velocity", "method": {"name": "r²SCAN", "program": "The DFT code and BoltzTraP2 26.3.1", "known_error": "In our tests on 28 metals, its plasma frequencies missed the measured ones by 13% in the median and were mostly too high, most of all in the magnets Fe and FeSn, at 1.7 and 2.6 times the measured."}, "notes": ["BoltzTraP2 interpolated the bands from 808 irreducible k-points. The sums over the Fermi surface are at 300 K, without spin–orbit coupling. The plasma frequency is Drude's, unscreened. All electrons are taken to have one mean free path λ, which isn't calculated. Correlations that make electrons heavier are left out."], "values": {"plasma_frequency_eV": 4.91, "rms_fermi_velocity_1e5_m_per_s": 5.52, "resistivity_times_mean_free_path_1e-16_ohm_m2": 12.2, "lowest_plasma_frequency_eV": 3.93, "highest_plasma_frequency_eV": 5.44, "resistivity_times_mean_free_path_along_best_axis_1e-16_ohm_m2": 9.88, "resistivity_times_mean_free_path_along_worst_axis_1e-16_ohm_m2": 19.0}, "structure": {"cell": {"a": 4.555, "b": 9.889, "c": 4.564}, "sites": [["Ta", "4i", 0, 0.3353, 0], ["Ta", "4j", 0, 0.1622, 0.5], ["Nb", "2a", 0, 0, 0], ["Rh", "2c", 0.5, 0, 0.5]], "relaxed_in": "r²SCAN", "starting_structure": "a calculated one from the Alexandria database"}, "ground_state": {"method": "r²SCAN", "program": "dft", "energy_above_hull_meV_per_atom": 9, "magnetic_order": "none"}, "notes_on_the_results": {"notes": ["The plasma frequency is 5.44 eV along a, 5.20 along c and 3.93 along b, with a root mean square of 4.91. On their own k-mesh, these sums have 0.52 states per eV and atom at the Fermi level.", "The resistivity times λ is 9.88 × 10⁻¹⁶ Ω m² along a, 10.9 along c and 19.0 along b, with a harmonic mean of 12.2."]}, "run_times": {"this_property": ["r²SCAN single point with band energies (6 atoms, 480 k-points, bands at 125 k-points): 16 s on 4 vCPUs (AMD EPYC).", "r²SCAN single point with band energies, 4 runs (6 atoms, 480 k-points): from 8 s (bands at 320 k-points) to 21 s (bands at 808 k-points) on 16 vCPUs (AMD EPYC), summing to 53 s.", "BoltzTraP2, band interpolation and Boltzmann transport, 3 runs (6 atoms): from 9 s (5 bands, 125 irreducible k-points) to 11 s (6 bands, 808 irreducible k-points) on 4 vCPUs (AMD EPYC), summing to 31 s.", "Together these used 17 vCPU-minutes."]}}